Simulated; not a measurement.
{"formula": "CeCrS3", "space_group": "Pnma", "property": "relaxed structure and formation energy", "method": {"name": "r²SCAN", "program": "dft", "known_error": "On compounds other than oxides and halides in our tests, it missed measured formation enthalpies by 0.06 eV per atom and volumes by 1.6% on average."}, "notes": ["A learned potential took the relaxation's first steps, and DFT finished it. No distortion of lower symmetry was looked for, except any that an order of spins or orbitals brings, so the crystal may be unstable against one.", "The hull is built from a list of measured and predicted phases of these elements, in the same method. Most of those were relaxed by a learned potential and then loosely by DFT, which in a few left the potential's cell as it was.", "In our tests the cohesive energies of 22 transition metals missed by 0.4 eV per atom on average, and a compound carries its elements' errors in proportion.", "A label such as S1 counts that element's sites, in the structure's order.", "The measured crystal that matches it was made under high pressure, and may be only metastable at normal pressure.", "The formation energy is relative to fcc Ce, antiferromagnetic bcc Cr and orthorhombic S₈.", "Our list of phases has no other structure of this formula, so none was compared.", "r²SCAN leaves the 4f electron of trivalent Ce at the Fermi level, which can make an insulator a metal. A partly filled 4f shell has several states in r²SCAN, and a calculation can end in one that is up to 0.1 eV per atom above the lowest.", "Beside the open 4f shell of trivalent Ce, Eu or Yb, the gap in r²SCAN usually opens at the 4f levels, and was 4 to 8 times too narrow in our tests on five oxides.", "r²SCAN can choose the wrong magnetic order, or give one to a crystal that really has none.", "The moment on Ce is the spin alone, without the orbital moment, which opposes the spin and is usually larger."], "values": {"formation_energy_eV_per_atom": -1.75, "energy_above_hull_meV_per_atom": 0, "cohesive_energy_eV_per_atom": 5.01, "band_gap_eV": 0.26, "gap_is_direct": true, "least_direct_gap_eV": 0.26, "density_g_per_cm3": 4.94, "volume_Å3_per_atom": 19.39, "magnetic_order": "ferrimagnetic", "kind_of_order_is_decided_in_this_method": true, "net_moment_μB_per_formula_unit": 0.5, "dimensions_of_bonding": 3, "is_polar": false, "nearest_neighbours_Å": {"Cr–S": 2.38, "Ce–S": 2.95}, "neighbours": {"Ce": "9 S at 2.95 to 3.19 Å, 1 Cr at 3.55 Å and 2 Ce at 3.78 Å", "Cr": "6 S at 2.38 to 2.47 Å [CrS₆ octahedron, angles 79 to 102°]", "S1": "1 Cr at 2.39 Å and 4 Ce (2 at 2.96 and 2 at 2.97 Å)", "S2": "2 Cr at 2.47 Å (100° apart) and 3 Ce (2 at 2.95 and 1 at 3.04 Å)", "S3": "3 Cr (1 at 2.38 and 2 at 2.43 Å) and 2 Ce at 3.01 and 3.19 Å"}, "shortest_distances_of_other_pairs_Å": {"Cr–Cr": 3.36}, "lowest_mixture_of_other_formulas": [{"formula": "Ce2S3", "space_group": "Pnma", "share_of_atoms": 0.5, "formation_energy_eV_per_atom": -2.422, "structure_is_from": "the Materials Project"}, {"formula": "Cr2S3", "space_group": "R-3", "share_of_atoms": 0.5, "formation_energy_eV_per_atom": -1.044, "structure_is_from": "the Materials Project"}], "energy_above_that_mixture_meV_per_atom": -17}, "structure": {"cell": {"a": 7.794, "b": 3.782, "c": 13.158}, "sites": [["Ce", "4c", 0.0878, 0.25, 0.1709], ["Cr", "4c", 0.3447, 0.25, 0.9478], ["S", "4c", 0.1966, 0.25, 0.789], ["S", "4c", 0.3355, 0.25, 0.505], ["S", "4c", 0.4834, 0.25, 0.1087]], "relaxed_in": "r²SCAN", "before_relaxation": {"source": "a calculated one from the Materials Project", "space_group": "Pnma", "cell": {"a": 7.867, "b": 3.771, "c": 13.076}, "sites": [["Ce", "4c", 0.0848, 0.25, 0.1721], ["Cr", "4c", 0.3396, 0.25, 0.9473], ["S", "4c", 0.1966, 0.25, 0.7871], ["S", "4c", 0.3375, 0.25, 0.5059], ["S", "4c", 0.486, 0.25, 0.1066]]}}, "measured": ["Measured at an unlisted temperature: a = 7.760 Å, b = 3.790 Å and c = 13.160 Å (Kikkawa et al., Materials Research Bulletin 34, 279, 1999; COD 1521396). That crystal was made under high pressure. The relaxed volume is 0.2% larger. In the measured cell, the relaxed fractional coordinates put every atom within 0.15 Å of its measured place."], "notes_on_the_results": {"notes": ["Through its 9 S, Ce shares faces with 4 Ce and 1 Cr, edges with 2 Ce and 4 Cr, and corners with 4 Ce and 5 Cr. Through its 6 S, Cr shares a face with 1 Ce, edges with 4 Ce and 4 Cr, and corners with 5 Ce.", "The relaxed crystal is itself among the listed phases, one from the Materials Project, and the Materials Project or the COD lists a sample in its space group.", "The band gap is direct, at Γ. Both edges of the gap belong to the majority spin."]}, "run_times": {"relaxation_and_ground_state": ["r²SCAN single point (20 atoms, 24 k-points, spin-polarised): 2.3 min on 4 vCPUs (AMD EPYC).", "r²SCAN single point, 62 runs: from 48 s (20 atoms, 165 k-points, light settings) to 17 min (20 atoms, 108 k-points, spin-polarised) on 16 vCPUs (AMD EPYC), summing to 4.2 h.", "r²SCAN single point, 3 runs (40 atoms, 72 k-points, spin-polarised, light settings): 13 to 80 min each on 32 vCPUs (AMD EPYC), summing to 2.1 h.", "r²SCAN relaxation, 5 runs (spin-polarised): from 3.7 min (20 atoms, 120 k-points, 7 steps) to 42 min (40 atoms, 60 k-points, 11 steps) on 16 vCPUs (AMD EPYC), summing to 87 min.", "r²SCAN relaxation, 3 runs (40 atoms, spin-polarised): from 29 min (120 k-points, 2 steps) to 2.1 h (60 k-points, 6 steps) on 32 vCPUs (AMD EPYC), summing to 3.7 h.", "r²SCAN relaxation, with its SCF unconverged, 4 runs (spin-polarised): from 3.6 min (20 atoms, 48 k-points) to 28 min (40 atoms, 60 k-points) on 16 vCPUs (AMD EPYC), summing to 68 min.", "r²SCAN single point, with its SCF unconverged, 3 runs (40 atoms, 72 k-points, spin-polarised, light settings): 11 to 40 min each on 16 vCPUs (AMD EPYC), summing to 81 min.", "r²SCAN single point with band energies, 2 runs (20 atoms, 108 k-points, spin-polarised): 21 min (bands at 166 k-points) and 22 min (bands at 8 k-points) on 16 vCPUs (AMD EPYC).", "Together these used 326 vCPU-hours."]}}